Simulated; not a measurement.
{"formula": "CdSO4", "space_group": "Cmcm", "property": "surface energy and band edges", "of": {"face": "(1 1 0)", "termination": "O, with S at 1.50 Å and 2 O at 1.93 Å beneath it as cut"}, "method": {"name": "r²SCAN on a slab, with HSE06 for the band edges that are marked so", "program": "dft", "known_error": "In our tests on ten faces, ionisation energies were on average 0.4 eV off in HSE06 and 0.8 in r²SCAN, and up to 1.1 and 1.7 too low (MgO), and seven faces' affinities 0.3 and 0.4 eV off on average, and up to 0.9 and 1.2; the surface energy is untested."}, "notes": ["The band edges are the crystal's own, and leave out the face's states in the gap.", "The cut isn't flat, but goes round some atoms.", "The cut breaks 11.4 Cd–O (2.33 Å) bonds per nm², for the two new faces together.", "The slab is bare and stoichiometric. A learned potential (PET-OMat) chose its cut and starting positions, from which r²SCAN relaxed it, with its middle held. A reconstruction may have been missed.", "The remaining notes are on the crystal's structure and ground state.", "The gap in r²SCAN is typically 20 to 30% too narrow, by our tests."], "structure": {"cell": {"a": 5.346, "b": 8.223, "c": 7.178}, "sites": [["Cd", "4a", 0, 0, 0], ["S", "4c", 0, 0.36, 0.25], ["O", "8f", 0, 0.2644, 0.0783], ["O", "8g", 0.2274, 0.4673, 0.25]], "relaxed_in": "r²SCAN", "starting_structure": "a calculated one from the Materials Project", "slab": {"atoms": 60, "thickness_A": 22.4, "surface_cell": {"a": 4.9, "b": 7.18, "gamma": 90.0}}}, "values": {"surface_energy_J_per_m2": 0.71, "ionisation_energy_eV": 9.9, "electron_affinity_eV": 6.1, "ionisation_energy_hse06_eV": 10.81, "electron_affinity_hse06_eV": 5.77, "gap_at_face_eV": 2.71, "filled_surface_states_above_valence_top_eV": 1.09, "tensile_surface_stress_averaged_over_directions_N_per_m": 0.0, "outer_atoms_move_out_from_slab_middle_A": {"O": -0.18}}, "ground_state": {"method": "r²SCAN", "program": "dft", "energy_above_hull_meV_per_atom": 0, "magnetic_order": "none"}, "notes_on_the_results": {"notes": ["Another cut of this face gives 0.72 J/m²."]}, "run_times": {"this_property": ["The learned potential PET-OMat, first guess at the structure, which DFT may not use (12 atoms): 11 s on 4 vCPUs (AMD EPYC).", "The learned potential PET-OMat, screening and relaxations of candidate slabs, 3 runs (at most 128 atoms): from 1.9 min (1 face) to 14 min (13 faces) on 16 vCPUs (AMD EPYC), summing to 18 min.", "r²SCAN relaxation in a fixed cell, 10 runs (cell with vacuum): from 13 s (36 atoms, 9 k-points, 7 steps) to 66 s (60 atoms, 12 k-points, 9 steps) on 16 vCPUs (AMD EPYC), summing to 5.7 min.", "r²SCAN single point, 11 runs (cell with vacuum): from 11 s (36 atoms, 15 k-points) to 26 s (72 atoms, 10 k-points) on 16 vCPUs (AMD EPYC), summing to 3.3 min.", "r²SCAN single point, 7 runs: from 9 s (12 atoms, 72 k-points) to 28 s (36 atoms, 12 k-points, cell with vacuum) on 4 vCPUs (AMD EPYC), summing to 2.2 min.", "r²SCAN single point with band energies, 5 runs (bands at 22 k-points, cell with vacuum): from 33 s (60 atoms, 12 k-points) to 56 s (72 atoms, 10 k-points) on 16 vCPUs (AMD EPYC), summing to 3.7 min.", "r²SCAN single point with band energies, 2 runs (12 atoms, bands at 1 k-point): 6 s (45 k-points) and 7 s (63 k-points) on 4 vCPUs (AMD EPYC).", "HSE06 single point with band energies (12 atoms, 45 k-points, bands at 2 k-points): 14 s on 16 vCPUs (AMD EPYC).", "HSE06 single point, 5 runs (6 k-points, cell with vacuum): from 25 s (36 atoms) to 89 s (48 atoms) on 16 vCPUs (AMD EPYC), summing to 4.8 min.", "Together these used 9.6 vCPU-hours.", "These runs were for 5 cuts of its faces together."]}}